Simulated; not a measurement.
{"material": "amorphous Si₈₄Al₁₀B₆ oxide", "nominal_atomic_percent": {"Al": 3.42, "B": 2.05, "O": 65.75, "Si": 28.77}, "how_its_cells_were_made": "The learned potential PET-MAD-S 1.6 cooled 6 melts of about 101 atoms (starting temperature 4300 to 4500 K) at 120 K/ps, with its pressure corrected to DFT's, to 45% of their starting temperature, and then to 300 K in a few ps. VASP, in r²SCAN+rVV10 without spin, then relaxed each glass's atoms and volume at 0 K. Springs kept the hot anions from pairing. So fast a quench leaves more disorder than a real glass has, and the composition may really crystallise or unmix.", "cell": "Number 1 of 6. One cell's values scatter about the glass's.", "atoms_in_the_cell": {"Al": 4, "B": 2, "O": 67, "Si": 29}, "structure": {"method": "A learned potential's quench, last relaxed in r²SCAN+rVV10 by our DFT code.", "cubic_cell_side_angstrom": 11.366, "positions_angstrom": {"Al": [[6.48, 7.05, 1.6], [0.22, 1.33, 0.81], [3.68, 7.59, 11.11], [6.72, 3.83, 1.81]], "B": [[2.54, 6.19, 1.7], [4.56, 1.78, 6.09]], "O": [[2.23, 10.58, 7.35], [5.84, 1.99, 5.72], [2.8, 9.89, 4.92], [4.32, 1.46, 10.86], [9.37, 0.93, 3.82], [1.65, 3.96, 7.64], [2.05, 3.63, 4.98], [1.44, 1.61, 6.63], [5.3, 6.82, 2.83], [2.62, 8.77, 0.45], [0.23, 4.41, 9.9], [1.41, 6.16, 4.87], [2.36, 7.39, 7.05], [2.38, 1.1, 9.1], [7.81, 8.54, 4.79], [9.57, 9.47, 10.54], [3.83, 2.79, 6.66], [2.68, 3.43, 10.09], [5.44, 4.19, 2.91], [3.99, 0.57, 5.86], [8.82, 10.96, 1.07], [1.83, 1.44, 0.29], [7.09, 10.35, 2.89], [8.67, 6.85, 6.66], [10.21, 3.37, 3.8], [6.13, 6.98, 6.05], [10.09, 2.44, 9.33], [9.61, 9.68, 3.33], [6.09, 3.27, 0.32], [11.06, 0.02, 1.88], [5.63, 9.51, 9.34], [4.42, 5.4, 5.02], [7.4, 5.51, 1.19], [9.61, 4.88, 8.23], [11.35, 9.16, 0.79], [3.02, 5.46, 2.96], [7.21, 8.99, 7.29], [0.62, 8.54, 5.39], [6.42, 4.45, 6.54], [0.88, 4.44, 2.78], [7.49, 2.39, 7.75], [11.25, 6.47, 6.91], [10.86, 2.79, 1.26], [6.34, 0.85, 1.19], [6.69, 9.89, 0.25], [10.69, 0.36, 10.85], [9.91, 5.15, 1.86], [8.78, 0.28, 8.81], [1.4, 6.92, 1.8], [1.5, 9.2, 2.89], [4.65, 9.61, 6.87], [5.5, 7.71, 0.15], [3.38, 6.12, 0.69], [2.2, 5.88, 9.21], [11.35, 0.26, 8.33], [4.36, 5.8, 7.62], [6.37, 0.06, 7.76], [7.57, 7.89, 9.99], [9.92, 7.43, 8.91], [6.79, 1.33, 10.05], [9.45, 6.95, 0.08], [0.28, 10.94, 4.4], [9.09, 4.43, 10.78], [8.21, 2.86, 5.28], [7.94, 2.9, 2.61], [3.8, 7.73, 9.39], [7.82, 7.99, 2.19]], "Si": [[9.84, 6.4, 7.67], [10.78, 3.91, 2.39], [2.22, 3.01, 6.48], [10.21, 0.83, 9.3], [10.38, 11.12, 3.38], [1.29, 9.64, 4.4], [3.44, 10.49, 6.26], [10.07, 4.04, 9.55], [4.69, 5.48, 3.42], [7.48, 7.84, 6.19], [1.7, 4.37, 9.22], [6.35, 8.77, 10.56], [1.78, 4.88, 4.01], [5.85, 1.76, 11.29], [5.33, 5.62, 6.35], [1.07, 7.16, 6.09], [10.21, 10.33, 0.43], [3.21, 6.75, 8.29], [8.97, 5.52, 0.61], [8.08, 9.11, 3.31], [6.99, 2.95, 6.32], [7.23, 10.9, 1.37], [2.81, 1.85, 10.47], [9.17, 7.96, 10.22], [7.35, 1.03, 8.59], [1.5, 0.55, 7.87], [8.85, 2.48, 3.86], [5.96, 9.86, 7.79], [1.36, 8.56, 1.42]]}}, "density": {"method": "The volume that VASP's r²SCAN+rVV10 gave after the learned potential's quench.", "known_error": "It was 4% from the measured density (root mean square) in 45 oxide glasses and dense films.", "g_per_cm3": 2.28}, "thermal_conductivity": {"method": "Calculated by the harmonic theory of Allen and Feldman, in r²SCAN+rVV10 without spin, by our plane-wave PAW DFT code. That relaxed the cell's atoms again at its volume, to 0.003 eV/Å, and found its force constants by perturbation theory, at 500 eV and Γ. They were interpolated to 4×4×4 wavevectors, with the long-ranged forces of the Born charges. A mode's diffusivity sums its couplings to the others by the heat flux, and we gave that sum's delta function a Gaussian's standard deviation of 1.5 meV, which is four spacings of the lower half of the modes. The modes have Bose–Einstein statistics, and the structure is frozen at every temperature. Anharmonicity, the long free paths of sound waves, any electrons' heat and a film's interfaces are left out.", "known_error": "It usually reads low, and it failed its check on films. For about 55 bulk oxide glasses at room temperature, it gave a median 0.8 of the measured value, and 0.65 to 1.1 for eight in ten. About a quarter of those were measured as diffusivities, which we multiplied by our own heat capacities. For 19 oxide and nitride films the median was 0.8 too, but that range was 0.5 to 1.6, and it predicted the changes between one laboratory's films no better than assuming none. In–Zn and In–Ga–Zn oxides read 0.45 to 0.75, and no oxide of Hf or Zr could be checked. Other temperatures are nearly unchecked, and the cold values can be much lower still, as Si₃N₄'s was at 100 K.", "at_300_k_w_per_m_k": 1.05, "along_x_y_and_z_at_300_k_w_per_m_k": [1.07, 0.953, 1.13], "by_temperature_w_per_m_k": {"100 K": 0.522, "150 K": 0.731, "200 K": 0.874, "250 K": 0.977, "300 K": 1.05, "400 K": 1.16, "500 K": 1.22, "600 K": 1.26}}, "dielectric_response": {"method": "Perturbation theory in r²SCAN+rVV10 by our DFT code, on a shifted 2×2×2 mesh, with the ions' part from the harmonic modes at Γ. One soft mode can dominate that part in a cell.", "known_error": "These weren't themselves checked against measurements. In 356 oxide cells both constants were a median 2% above those of a method in VASP, whose static constant erred by about 25% against measured oxides. That one was 1.6 to 1.8 times too high for five of nine films with much La or Zr, and only 0.4 to 0.6 of the four highest measured constants, those of Nb₂O₅, SrTa₂O₆, LaLuO₃ and a bismuth borate.", "electronic_dielectric_constant": 2.2, "static_dielectric_constant": 4.15, "mean_born_charges_e": {"Al": 2.65, "B": 2.17, "O": -1.64, "Si": 3.27}}, "run_times": ["r²SCAN+rVV10 relaxation, perturbation theory with a field and Allen–Feldman sums in our DFT code (102 atoms): 461 s on 16 vCPUs (AMD EPYC)."]}